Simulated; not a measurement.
{"formula": "CaZrO3", "space_group": "Pnma", "property": "point defect", "of": {"defect": "interstitial Ca"}, "method": {"name": "r²SCAN supercell at one k-point, searched from several starting structures in PBEsol, relaxed in VASP, given its energies by single points in our DFT code, corrected for its size, and set against HSE06's band edges, with VASP's changes of energy in a larger supercell of 200 atoms", "program": "VASP 6.6.1 for the supercells' structures, with our DFT code for their energies, our DFT code for the band edges and the permittivity, and pydefect 0.10.1 for the correction", "known_error": "This sort of defect wasn't checked systematically, but donors' levels deeper than 0.1 eV were 0.4 eV from measured ones on average, and anion vacancies' 0.6 eV; formation energies were 0.5 eV off for Schottky and Frenkel pairs, nearly all in halides, and a like calculation of neutral oxygen vacancies was 0.8 eV off; those tests had no larger supercell. All those tests but the oxygen vacancies' had VASP's energies for the supercells, and not our DFT code's. The cells weren't relaxed again in our DFT code, which would usually change the energies only slightly."}, "notes": ["Charges from +2 to −2 were calculated, in a supercell of 80 atoms whose images lie 11.2 Å apart. There, at one mean-value k-point, away from Γ, VASP relaxed 23 defect structures with PBEsol, and then, with r²SCAN, the best at each charge that the defect held. A relaxation stops, often at its first step in the second functional, once it is predicted to gain under 4 meV more in the first or 8 meV in the second, and that gain is counted. One that runs out of steps may have up to 50 meV left. The size correction (after Kumagai and Oba) uses a static permittivity of 29 to 53 by axis.", "Only its likeliest places were calculated, so a lower one may have been missed. Only the nearest neighbours are listed, so longer bonds may be left out. HSE06 often makes so wide a gap too narrow, by a few tenths of an eV or, in the widest, by over 2 eV, so levels may lie further from one edge or both than is given, and one just inside the true gap may be missed. The edges' error also passes into the formation energies of charged states, and of those with a shallow or localised carrier.", "The remaining notes are on the crystal's structure and ground state.", "The gap in r²SCAN is typically 20 to 30% too narrow, by our tests."], "caution": "Some of these results are doubtful; see the notes after them.", "structure": {"cell": {"a": 5.771, "b": 8.013, "c": 5.579}, "sites": [["Ca", "4c", 0.0516, 0.25, 0.4862], ["Zr", "4a", 0, 0, 0], ["O", "4c", 0.4583, 0.25, 0.6078], ["O", "8d", 0.2002, 0.5573, 0.6975]], "relaxed_in": "r²SCAN", "starting_structure": "a measured one from the Crystallography Open Database"}, "values": {"host_band_gap_eV": 5.64, "stable_charges": null, "transition_levels": [{"charges": "+2/+1", "above_valence_band_eV": null, "below_conduction_band_eV": null}], "formation_energy_with_fermi_level_at_valence_band_top_eV": {"+2": -4.66, "+1": null}, "formation_energy_with_fermi_level_in_mid_gap_eV": 0.98, "growth_for_these_energies": {"favours_the_defect": "most", "chemical_potentials_from_elements_at_0_K_eV": {"Ca": -0.81}, "in_equilibrium_with": ["solid Ca₂ZrO₄ (structure by analogy)", "solid Zr₂O from OQMD"]}, "opposite_growth": {"chemical_potentials_from_elements_at_0_K_eV": {"Ca": -5.63}, "in_equilibrium_with": ["O₂ gas at 1000 K and 1 bar", "solid Ca₂Zr₇O₁₆ (structure by analogy)"], "adds_to_formation_energy_eV": 4.82}}, "ground_state": {"method": "r²SCAN", "program": "our DFT code", "energy_above_hull_meV_per_atom": 0, "magnetic_order": "none"}, "notes_on_the_results": {"notes": ["Aligned by the mean electrostatic potential, HSE06's valence-band top lies 0.73 eV below r²SCAN's, and its conduction-band bottom 0.34 eV above r²SCAN's, whose gap is 4.57 eV with the supercell's settings. Unless it is said below, a deep level stays put while those edges move, so its depth changes by that edge's shift.", "The formation energies and levels are from single points in our DFT code with r²SCAN, at the same k-point, on the structures that VASP relaxed: the perfect cell's and the defect's at charges of +2, +1, 0, −1 and −2. The elements' energies are our DFT code's too, as the chemical potentials are. The structures, the spins, the orbitals that decide which states count, the trapped electron's binding and the changes in the larger supercell are VASP's. So are r²SCAN's own gap and band edges above.", "With r²SCAN, VASP also relaxed the states that are stable or nearly so in a larger supercell, of 200 atoms whose images lie 14.9 Å apart, and corrected them likewise. That changed their energies by −0.11 eV at +2, −0.03 eV at 0 and −0.01 eV at −1. The results include those changes, while the structures and any other state's energy are the first cell's. Counting from the valence-band top, the first cell alone gave (+2/0) unsettled at 5.52 eV. A still larger cell might move the formation energy by up to as much again, either way.", "The level (+2/+1) isn't settled: at a charge of +1, the search for a trapped electron found only one that has at most a quarter of its orbital on any one atom, and whose depth this method can't give. Such a carrier can still be a small polaron that one atom shares with its neighbours. By r²SCAN or r²SCAN+rVV10, with the self-interaction taken out, most that we examined had over two thirds of their orbital on seven atoms. At a charge of 0 the electron has a wide orbital made of the band's own states, so that electron's energy is counted from the conduction-band bottom, and moves with it from r²SCAN to HSE06.", "At a charge of +2, it has 6 O at 2.13 to 2.51 Å and 1 Ca at 2.47 Å, and one Ca atom has moved 1.0 Å away from it. At a charge of 0, it has 6 O at 2.14 to 2.57 Å and 1 Ca at 2.50 Å, and one Ca atom has moved 1.2 Å away from it.", "From its element at 0 K, whatever else that would form, it costs 0.81 eV less.", "These further numbers aren't settled. A state at a charge of +1 isn't counted, since a carrier might trap itself more deeply. If it is counted, then by r²SCAN's own states, at +2, +1, 0, −1 and −2, (+2/+1) lies 0.09 eV below the conduction-band bottom, and (+1/0) lies 0.09 eV below the conduction-band bottom. A carrier in a wide orbital is counted from its band edge there, and moves with it from r²SCAN to HSE06. The energy of an electron in a wide orbital depends on the cell. At its one k-point, the perfect crystal's lowest empty level lies 0.26 eV above the conduction-band bottom. At a charge of +1 the search for a trapped electron found one that is bound by 0.66 eV, but only 17% of it lies on its leading atom. The distortion that traps the electron costs 0.63 eV, so that its light would peak at 4.35 eV.", "Whether a charge more negative than +1 is stable isn't known, since that turns on an energy that this method can't give.", "These numbers aren't settled, and are only for information. The charges that came out stable are +2 and 0. With the Fermi level at the valence-band top, the formation energy came out at 0.94 eV or less at a charge of +1, 6.45 eV at 0, 12.24 eV at −1 and 18.23 eV at −2. A bound isn't a run's energy, but that of the next charge with a weakly bound carrier added. Counted from the valence-band top, the runs put the level (+2/0) at 5.55 eV.", "O₂ is taken as no richer than at 1000 K and 1 bar, and all else is at 0 K. With the Fermi level less than 2.33 eV above the valence-band top its energy is below zero, so it would form until it had pushed the Fermi level back.", "The remaining notes are on the crystal's structure and ground state.", "Learned potentials relaxed some other structures of this formula and put them higher, and DFT didn't calculate them, so one may still be lower."]}, "run_times": {"this_property": ["Our DFT code, r²SCAN single point, 7 runs: from 9 s (20 atoms, 36 k-points) to 92 s (81 atoms, 1 k-point, spin-polarised, charged cell) on 4 vCPUs (Intel Xeon), summing to 5.3 min.", "Our DFT code, HSE06 single point with band energies (20 atoms, 24 k-points, bands at 5 k-points): 79 s on 16 vCPUs (Intel Xeon).", "Our DFT code, r²SCAN single point with band energies (20 atoms, 90 k-points, bands at 4 k-points): 9 s on 4 vCPUs (AMD EPYC 9R45).", "Our DFT code, r²SCAN DFPT Γ-point phonons, permittivity and Born charges with their ground state (20 atoms, 36 k-points, further k-points of its own for the field's response): 32 s on 16 vCPUs (AMD EPYC).", "pydefect, finite-size charge corrections, 29 runs: 2 to 5 s each on 4 vCPUs, summing to 86 s.", "Its runs, timed or not, include those on the perfect crystal, and any on an element, but not those behind its hull of competing phases."]}}